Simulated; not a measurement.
{"formula": "Cs2SnI6", "space_group": "Fm-3m", "property": "the optical frequencies, with the atoms that move in each", "method": {"name": "lattice dynamics at Γ, starting from the crystal as relaxed in B3LYP", "program": "our DFT code", "run_in": "B3LYP", "as_run": ["Our DFT code calculated the vibrations at Γ by perturbation theory in B3LYP, for the relaxed crystal. The force constants come from a coarser k-mesh than usual, and are corrected by the change that r²SCAN shows between the two."], "in_general": "The harmonic frequencies at the zone centre of the primitive cell are calculated in the ground state's own method and magnetic order, for a metal or an insulator. They leave out the longitudinal shift, anharmonicity and the rest of the zone, so they can't show that a crystal is stable. Against 15 or more crystals' measurements, r²SCAN's and HSE06's highest frequency was typically 2 or 3% off, more if soft. Our DFT code gives the force constants, or VASP the forces on displaced atoms, from which our own scripts take them. The scripts impose the crystal's symmetry and the acoustic sum rule, and find the modes."}, "notes": ["Our DFT code calculated the vibrations at Γ by perturbation theory in B3LYP, for the relaxed crystal. The force constants come from a coarser k-mesh than usual, and are corrected by the change that r²SCAN shows between the two."], "caution": "Some of these results are doubtful; see the notes after them.", "values": {"lowest_optical_vibration_at_Γ_in_cm⁻¹": -9, "highest_vibration_at_Γ_without_the_longitudinal_shift_in_cm⁻¹": 147}, "structure": {"cell": {"a": 12.342}, "sites": [["Cs", "8c", 0.25, 0.25, 0.25], ["Sn", "4a", 0, 0, 0], ["I", "24e", 0.2367, 0, 0]], "relaxed_in": "B3LYP", "starting_structure": "a measured one from the Crystallography Open Database"}, "notes_on_the_results": {"notes": ["Optical vibrations at Γ in cm⁻¹, each with the element that has the largest share of its kinetic energy: 9i (×3, 100% I), 23 (×3, 77% Cs), 24 (×3, 100% Cs), 43 (×3, 100% I), 66 (×3, 100% I), 78 (×3, 86% I), 86 (×2, 100% I), 115 (100% I), 147 (×3, 72% Sn). In a polar crystal these are the transverse frequencies.", "The lowest frequency is too near zero to tell whether the crystal would distort, since for such a vibration a real one under 20 cm⁻¹ can't be told from an imaginary one.", "With an imaginary vibration, no element's frequency in step with its copies is given, nor the root mean square of all."], "on_the_method": {"caveats": ["The lowest frequency is too near zero to tell whether the crystal would distort, since for such a vibration a real one under 20 cm⁻¹ can't be told from an imaginary one."]}}, "run_times": {"this_calculation": ["Our DFT code, B3LYP DFPT Γ-point phonons with their ground state (9 atoms, 3×3×3 k-mesh): 6.5 min on 32 vCPUs (Intel Xeon).", "Our DFT code, r²SCAN DFPT Γ-point phonons with their ground state, 2 runs (9 atoms): 27 s (3×3×3 k-mesh) and 61 s (5×5×5 k-mesh) on 16 vCPUs.", "Together these used 3.9 vCPU-hours."]}}